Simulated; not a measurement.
{"formula": "Pt9CuAl2", "space_group": "P4/mmm", "property": "Bader charges", "method": {"name": "r²SCAN, with Bader's analysis of the density", "program": "our DFT code", "known_error": "In our tests on over 100 crystals, our DFT code's and VASP's mean charges of an element differed by 0.01 e in the median, and by about 0.3 e at most, in perchlorates, where our DFT code's match a calculation with all the electrons."}, "notes": ["Sites are numbered by element in the order of the structure's list, and are given only where an element's atoms differ by 0.05 e or more.", "A Bader charge is not an oxidation state: in a salt it's usually smaller, and in an alloy it also counts how the atoms share the space.", "Our own script averages the atoms' charges, and gives any maximum of the density on a bond between two like atoms of a non-metal or metalloid to those atoms.", "Electrons between the atoms, as in an electride, count as an atom's unless the density has a maximum there.", "The values leave out spin–orbit coupling."], "values": {"mean_charges_e": {"Pt": -0.54, "Cu": 0.48, "Al": 2.2}, "charges_of_unlike_sites_e": {"Pt1": -0.2, "Pt2": -0.67, "Pt3": -0.7, "Pt4": -0.48}, "mean_basin_volumes_Å3": {"Pt": 17.3, "Cu": 10.1, "Al": 5.0}}, "structure": {"cell": {"a": 3.881, "c": 11.657}, "sites": [["Pt", "1a", 0, 0, 0], ["Pt", "2e", 0, 0.5, 0.5], ["Pt", "2g", 0, 0, 0.334], ["Pt", "4i", 0, 0.5, 0.167], ["Cu", "1c", 0.5, 0.5, 0], ["Al", "2h", 0.5, 0.5, 0.3291]], "relaxed_in": "r²SCAN", "starting_structure": "a calculated one from the Alexandria database"}, "ground_state": {"method": "r²SCAN", "program": "our DFT code", "energy_above_hull_meV_per_atom": 27, "magnetic_order": "none"}, "run_times": {"this_property": ["Our DFT code, r²SCAN single point with Bader charges (12 atoms, 486 k-points): 34 s on 4 vCPUs (AMD EPYC)."]}}